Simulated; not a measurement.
{"formula": "LaCdPO", "space_group": "R-3m", "property": "refractive index and optical absorption", "method": {"name": "r²SCAN by independent particles, moved to HSE06's gap, without excitons, local fields, phonons or spin–orbit coupling", "program": "dft", "known_error": "In our tests on 54 crystals with direct gaps over 1.2 eV, it missed the refractive index measured below the gap by 3% on average, while Abbe numbers were about a quarter too high, and absorption near the edge was often only half the measured."}, "notes": ["r²SCAN misplaces the f levels of La, so the transitions from or to them are unreliable.", "The onsets share the error of HSE06's gap. In our tests on 150 semiconductors to which it gave 1 to 4 eV, HSE06 missed the measured gap by 0.3 eV on average, and was up to about 1 eV too narrow in ionic ones.", "The remaining notes are on the crystal's structure and ground state.", "The gap in r²SCAN is typically 20 to 30% too narrow, by our tests."], "values": {"refractive_index_at_long_wavelengths": 2.75, "electronic_permittivity": 7.59, "refractive_index_at_589_nm": 3.03, "refractive_index_at_589_nm_by_polarisation": {"across c": 2.99, "along c": 3.11}, "birefringence_at_long_wavelengths": 0.085, "birefringence_at_589_nm": 0.117, "abbe_number": null, "onset_of_direct_absorption_at_1_per_μm_eV": 2.68, "onset_above_band_gap_eV": 0.56, "onset_of_direct_absorption_at_10_per_μm_eV": 3.03, "direct_absorption_at_589_nm_per_μm": 0, "efficiency_of_an_ideal_solar_cell_0.5_μm_thick_by_direct_absorption_percent": 8.3}, "structure": {"cell": {"a": 4.193, "c": 32.19}, "sites": [["La", "6c", 0, 0, 0.1207], ["Cd", "6c", 0, 0, 0.3025], ["P", "6c", 0, 0, 0.3906], ["O", "6c", 0, 0, 0.1935]], "relaxed_in": "r²SCAN", "starting_structure": "a calculated one, made by putting other elements into a structure from the Materials Project or the Crystallography Open Database and relaxing it with the learned potential PET-OMat"}, "ground_state": {"method": "r²SCAN", "program": "dft", "energy_above_hull_meV_per_atom": 0, "magnetic_order": "none"}, "notes_on_the_results": {"notes": ["Every transition is moved up by 0.51 eV, which makes the least direct gap 2.20 eV, as in HSE06. The band gap in HSE06 is 2.12 eV, and without phonons nothing is absorbed between the two.", "The transition across r²SCAN's least direct gap, at Γ, is weak: its Kane energy 2|p|²/m is 0.18 eV, as a mean over polarisations (0.27 across c and 0.00 along c). That is summed over the 2 transitions within about 0.03 eV of the lowest. The first transition at that point whose mean Kane energy is 1 eV or more lies 0.77 eV higher.", "Direct absorption that is under 1 per μm, but can still matter in a thick piece, begins at the least direct gap of 2.20 eV.", "The polarisations' onsets lie close together: their spread, from where one reaches 1 per μm to where all do, is 0.02 eV.", "Up to 9 eV, the mean ε₂, smoothed by 0.1 eV, has peaks of 12 at 4.4 eV and 11 at 6.0 eV.", "The mean index rises by 0.2992 from 656 to 486 nm, for an Abbe number of 6.8, which doesn't count, since the crystal absorbs at or near those wavelengths.", "Sunlight (AM1.5G) offers 12.2 mA/cm² above the band gap of 2.12 eV, of which a film 500 nm thick on a mirror, with no reflection at its front, absorbs 5.1 by direct transitions. With only the radiative loss of a perfect absorber with that gap, a film's efficiency would be 8.3%."]}, "run_times": {"this_property": ["HSE06 single point with band energies (8 atoms, 64 k-points, bands at 3 k-points): 15 s on 16 vCPUs (Intel Xeon).", "r²SCAN single point with independent-particle optics (8 atoms, 98 k-points, 98 bands, k·p interpolation between the k-points): 33 s on 4 vCPUs (Intel Xeon).", "r²SCAN single point with independent-particle optics (8 atoms, 98 k-points, 1 k-point for the optics, 38 empty bands): 10 s on 4 vCPUs (Intel Xeon).", "Together these used 6.9 vCPU-minutes."]}}